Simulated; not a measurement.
{"formula": "Cs2VTe2S", "space_group": "C2/m", "property": "refractive index and optical absorption", "method": {"name": "r²SCAN+rVV10 by independent particles, moved to HSE06's gap, without excitons, local fields, phonons or spin–orbit coupling", "program": "dft", "known_error": "In our tests on 54 crystals with direct gaps over 1.2 eV, it missed the refractive index measured below the gap by 3% on average, while Abbe numbers were about a quarter too high, and absorption near the edge was often only half the measured."}, "notes": ["The onsets share the error of HSE06's gap. We have no test on such crystals, and in our tests on other compounds of early transition metals HSE06 was usually wider than the measured gap, mostly an edge of absorption, by 0.4 to 1.0 eV.", "Coordinates of k are in the reciprocal axes of the conventional cell.", "The remaining notes are on the crystal's structure and ground state.", "Without spin–orbit coupling, a narrow gap in r²SCAN+rVV10 of a compound of Sb, Te, Hg or Tl can be too wide as well as too narrow."], "caution": "Some of these results are doubtful; see the notes after them.", "structure": {"cell": {"a": 14.934, "b": 7.61, "c": 10.794, "beta": 128.14}, "sites": [["Cs", "4i", 0.0808, 0, 0.3335], ["Cs", "4i", 0.2687, 0, 0.168], ["V", "4i", 0.4066, 0, 0.8494], ["Te", "4i", 0.2077, 0, 0.7631], ["Te", "4i", 0.4078, 0, 0.6189], ["S", "4g", 0, 0.2663, 0]], "relaxed_in": "r²SCAN+rVV10", "starting_structure": "a calculated one from the Open Quantum Materials Database"}, "values": {"refractive_index_at_long_wavelengths": 2.26, "electronic_permittivity": 5.09, "refractive_index_at_589_nm": 2.57, "refractive_index_at_589_nm_by_polarisation": {"along b": 2.11, "at 4° from a": 2.72, "nearly perpendicular to the ab plane": 2.82}, "birefringence_at_long_wavelengths": 0.388, "birefringence_at_589_nm": 0.708, "abbe_number": null, "onset_of_direct_absorption_at_1_per_μm_eV": 2.0, "onset_above_band_gap_eV": 0.08, "onset_of_direct_absorption_at_10_per_μm_eV": 2.5, "direct_absorption_at_589_nm_per_μm": 0.6, "efficiency_of_an_ideal_solar_cell_0.5_μm_thick_by_direct_absorption_percent": 16.3}, "ground_state": {"method": "r²SCAN+rVV10", "program": "dft", "energy_above_hull_meV_per_atom": 68, "magnetic_order": "none"}, "notes_on_the_results": {"notes": ["Every transition is moved up by 1.00 eV, which makes the least direct gap 1.97 eV, as in HSE06. The band gap in HSE06 is 1.92 eV, and without phonons nothing is absorbed between the two.", "The transition across r²SCAN+rVV10's least direct gap, at a point near k = (0, 0.38, 0), is forbidden or nearly so: its Kane energy 2|p|²/m is under 0.01 eV. No transition at that point up to 3.0 eV higher has a mean Kane energy of 1 eV.", "Some polarisation reaches 1 per μm at 1.98 eV, but from 2.12 to 2.31 eV none does, and only at 2.45 eV do they all. The first polarisation lies nearly perpendicular to the ab plane and the last along b, 90° apart. In between, the strongest absorption falls back to 0.16 per μm, at 2.29 eV.", "Up to 9 eV, the mean ε₂, smoothed by 0.1 eV, has 5 peaks, of which the lowest in energy and the most prominent are 3.8 at 2.7 eV, 6.1 at 3.3 eV, 6.8 at 3.9 eV and 4.9 at 6.6 eV.", "Light of 589 nm lies above the direct gap, so the index there is the real part of a complex one, which we haven't tested and which can change fast with the wavelength. The mean index rises by 0.4611 from 656 to 486 nm, for an Abbe number of 3.4, which doesn't count, since the crystal absorbs at or near those wavelengths.", "Sunlight (AM1.5G) offers 16.4 mA/cm² above the band gap of 1.92 eV, of which a film 500 nm thick on a mirror, with no reflection at its front, absorbs 11.0 by direct transitions. With only the radiative loss of a perfect absorber with that gap, a film's efficiency would be 16.3%. That is as uncertain as the absorption near the edge.", "The shift exceeds the gap that it corrects, so the strength of the absorption near the edge is uncertain. If p, d or f levels of Te form a band edge, spin–orbit coupling mixes them, which can brighten a weak or forbidden transition, though not one that parity forbids, and can shrink the spread between polarisations.", "Spin–orbit coupling, which is left out, narrows the least direct gap by 0.08 eV, and may move the onsets by as much.", "A weaker band lies below the main absorption, and the onset at 1 per μm may be either's."]}, "run_times": {"this_property": ["HSE06 single point with band energies (12 atoms, 36 k-points, bands at 4 k-points): 23 s on 32 vCPUs (AMD EPYC).", "r²SCAN+rVV10 single point with independent-particle optics (12 atoms, 72 k-points, 36-point k-mesh for the optics, 160 bands, k·p interpolation between the k-points): 47 s on 16 vCPUs (Intel Xeon).", "r²SCAN+rVV10 single point with independent-particle optics (12 atoms, 72 k-points, 1 k-point for the optics, 32 empty bands): 12 s on 16 vCPUs (AMD EPYC).", "Together these used 28 vCPU-minutes."]}}